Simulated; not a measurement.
{"formula": "La6ZnGa5", "space_group": "Immm", "property": "electric field gradients and quadrupole couplings", "method": {"name": "r²SCAN", "program": "dft", "known_error": "In our tests on 74 crystals, 83 quadrupole couplings of various elements lay typically 10% from the measured ones, and within 25% four times in five, though small ones can be far off."}, "notes": ["The gradients are for atoms at rest. Vzz is the tensor's principal value of largest size. A coupling is the size of eQVzz/h, for the isotope's tabulated quadrupole moment Q (Stone, IAEA, INDC(NDS)-0833, 2021). A site's number counts its element's sites in the structure's order."], "caution": "Some of these results are doubtful; see the notes after them.", "values": {"sites": {"La1": {"Vzz_1e21_V_per_m2": -1.5, "asymmetry": 0.72, "isotope": "139La", "quadrupole_coupling_size_MHz": 7.48, "highest_NQR_line_MHz": 1.51}, "La2": {"Vzz_1e21_V_per_m2": 1.01, "asymmetry": 0.26, "isotope": "139La", "quadrupole_coupling_size_MHz": 5.04, "highest_NQR_line_MHz": 1.07}, "Zn": {"Vzz_1e21_V_per_m2": -0.52, "asymmetry": 0.83, "isotope": "67Zn", "quadrupole_coupling_size_MHz": 1.53, "highest_NQR_line_MHz": 0.417}, "Ga1": {"Vzz_1e21_V_per_m2": -2.2, "asymmetry": 0.07, "Vzz_axis": "along b", "isotope": "69Ga", "quadrupole_coupling_size_MHz": 9.09, "highest_NQR_line_MHz": 4.55}, "Ga2": {"Vzz_1e21_V_per_m2": 1.13, "asymmetry": 0.36, "Vzz_axis": "along b", "isotope": "69Ga", "quadrupole_coupling_size_MHz": 4.67, "highest_NQR_line_MHz": 2.39}, "Ga3": {"Vzz_1e21_V_per_m2": 0.1, "asymmetry": 0.98, "isotope": "69Ga", "quadrupole_coupling_size_MHz": 0.407, "highest_NQR_line_MHz": 0.234}}}, "structure": {"cell": {"a": 5.336, "b": 7.544, "c": 16.013}, "sites": [["La", "4g", 0, 0.2506, 0], ["La", "8l", 0, 0.2497, 0.3327], ["Zn", "2b", 0, 0.5, 0.5], ["Ga", "2c", 0.5, 0.5, 0], ["Ga", "4i", 0, 0, 0.163], ["Ga", "4j", 0.5, 0, 0.3338]], "relaxed_in": "r²SCAN", "starting_structure": "a calculated one from the Alexandria database"}, "ground_state": {"method": "r²SCAN", "program": "dft", "energy_above_hull_meV_per_atom": 56, "magnetic_order": "none"}, "notes_on_the_results": {"notes": ["At Ga3, a coarser mesh of k-points changes the gradient by 27%.", "By Löwdin's projections, Ga1's p orbital along the axis of Vzz holds 0.83 electrons, and the two across it 0.70 each on average; Ga2's p orbital along the axis of Vzz holds 0.70 electrons, and the two across it 0.77 each on average; Ga3's p orbital along the axis of Vzz holds 0.71 electrons, and the two across it 0.71 each on average. These counts move charge from anions to cations, so they compare only between sites with like neighbours, and to about 0.03 electron. In our tests an imbalance of under 0.2 electron followed the gradient poorly.", "At La1, La2 and Zn, a coarser mesh of k-points may change the gradient by up to a quarter, or by 0.04 × 10²¹ V/m² where it is small.", "Where the asymmetry is near 1, Vzz's sign and axis say little."]}, "run_times": {"this_property": ["r²SCAN single point with electric field gradients (12 atoms, 576 k-points): 20 s on 16 vCPUs (AMD EPYC).", "r²SCAN single point with electric field gradients (12 atoms, 243 k-points): 39 s on 4 vCPUs (AMD EPYC).", "r²SCAN single point (12 atoms, 243 k-points): 50 s on 4 vCPUs (AMD EPYC).", "Together these used 11 vCPU-minutes."]}}